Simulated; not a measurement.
{"material": "amorphous In₆₀Al₂₂Sn₁₈ oxide", "family": "amorphous oxide semiconductors", "design": {"base": "In", "second": "Sn", "second_percent": 18, "third": "Al", "third_percent": 22, "fourth": null, "fourth_percent": 0}, "nominal_atomic_percent": {"Al": 8.49, "In": 23.17, "O": 61.39, "Sn": 6.95}, "method": "One cell of this glass, which learned potentials quenched from the melt and DFT then relaxed. One cell's values scatter about the glass's. Springs kept the hot anions from pairing. So fast a quench leaves more disorder than a real glass has, and the composition may really crystallise or unmix. VASP then calculated the cells in r²SCAN+rVV10 at one k-point, without spin. A cell counts as relaxed if no force is over 0.15 eV/Å. A learned potential proposes how the ions follow a strain or a field, and directions in which it slides are pinned. That can leave one cell's modulus a fifth too high. The moduli are Voigt's averages, an upper bound. Neighbours are counted within 1.32 times the cation's usual distance to its three nearest anions, and their means are over the cations. The mean bond length averages each kind of bond's median. The formation energy is from the elements' crystals and molecules, whose runs had their own cutoff and k-meshes, with no correction. The electrons' responses are plain r²SCAN's. ε∞ is from our DFT code, by perturbation theory on a 3×3×3 mesh, with the cells as VASP had relaxed them. The ions' part of κ is VASP's, with Born charges from a finite field at one k-point. The spectrum is VASP's, of independent electrons on a 3×3×3 mesh, with the empty bands raised by HSE06's shift. Tauc's line is fitted where α is 30,000 to 200,000 per cm, and no gap is given where it ends well below the cells' lowest transitions. The index is at 633 nm, from our DFT code's ε∞, with that spectrum's dispersion.", "check_against_measurements": {"summary": "Against measurements on dense films and bulk glasses of oxides and oxynitrides, this method's mean error, and its root-mean-square error in a change, were: density 1% low and 5% (45 cases); Young's modulus 18% low and 21% (29 cases); index 1% high and 3% (34 cases); dielectric constant κ 3% low and 37% (76 cases); Tauc gap 13% low and 23% (31 cases, and 1 with no value). Over amorphous materials of all sorts, they were 1% high and 2% for 50 bond lengths, and 1% high and 13% for 53 coordination numbers. No formation energy or thermal conductivity was compared. Those cases had ε∞ from VASP's finite field at one k-point, so the index and κ with our DFT code's ε∞ haven't been compared with measurements.", "properties": {"density": {"bar": "met", "least_change_taken_as_resolved": "12%"}, "Young's modulus": {"bar": "missed, with an error in a change of 21% (23% among films), against a bar of 11% and 64% for predicting no change", "least_change_taken_as_resolved": "26%"}, "refractive index": {"bar": "missed, with an error in a change of 4.1% among films, against a bar of 3.5% and 19% for predicting no change", "least_change_taken_as_resolved": "7%"}, "dielectric constant κ": {"bar": "missed, with an error in a change of 37% (45% among films), against a bar of 15% and 90% for predicting no change", "least_change_taken_as_resolved": "57%"}, "mean bond length": {"bar": "missed, with an error in a change of 2.7% among films, against a bar of 2% and 22% for predicting no change", "least_change_taken_as_resolved": "4%"}, "mean coordination number": {"bar": "missed, with an error in a change of 13% (15% among films), against a bar of 10% and 69% for predicting no change", "least_change_taken_as_resolved": "17%"}}}, "atoms_in_the_cell": {"Al": 8, "In": 24, "O": 62, "Sn": 7}, "density_g_per_cm3": 6.272, "youngs_modulus_gpa": 108.731, "mean_coordination": 5.487, "mean_bond_length_angstrom": 2.084, "formation_energy_ev_per_atom": -2.062, "static_dielectric_constant": 15.66, "refractive_index": 2.084, "bulk_modulus_gpa": 102.478, "shear_modulus_gpa": 41.088, "electronic_dielectric_constant": 4.141, "hse06_gap_between_levels_at_gamma_ev": 2.514, "failures": [], "structure_from_the_learned_potential": {"cubic_cell_side_angstrom": 10.859, "positions_angstrom": {"Al": [[1.818, 5.952, 8.519], [4.773, 5.027, 6.074], [2.431, 7.0, 5.372], [6.494, 7.166, 2.192], [4.809, 7.98, 6.94], [7.908, 0.427, 10.268], [10.795, 0.978, 3.642], [7.243, 9.018, 5.771]], "In": [[1.074, 9.041, 3.491], [10.105, 2.838, 9.581], [10.082, 0.256, 6.783], [0.228, 10.526, 0.318], [4.691, 2.233, 5.01], [7.765, 6.05, 7.404], [9.658, 6.881, 4.34], [2.136, 3.987, 4.129], [8.388, 9.521, 2.941], [10.616, 3.84, 1.866], [7.455, 1.208, 5.507], [0.279, 7.876, 7.325], [3.347, 6.794, 2.057], [2.928, 1.008, 2.386], [7.883, 1.964, 2.224], [4.901, 3.406, 1.368], [5.579, 9.759, 0.522], [3.177, 1.055, 9.57], [3.001, 8.686, 9.417], [6.048, 10.679, 8.032], [9.762, 3.401, 5.834], [8.519, 7.968, 9.924], [2.366, 10.364, 6.194], [1.889, 3.021, 7.372]], "O": [[9.617, 0.753, 10.19], [0.863, 3.755, 5.71], [8.718, 5.344, 5.557], [0.646, 7.691, 5.134], [0.817, 5.288, 0.599], [0.753, 10.724, 4.813], [2.676, 1.089, 7.437], [8.78, 8.676, 4.963], [7.912, 10.46, 6.78], [5.397, 9.586, 6.288], [10.067, 8.322, 2.702], [2.041, 10.36, 10.276], [2.581, 5.955, 3.889], [1.067, 0.022, 2.264], [6.476, 1.84, 3.872], [4.314, 10.26, 2.126], [4.886, 7.749, 8.667], [8.992, 6.319, 0.423], [3.172, 3.029, 9.127], [0.82, 2.645, 0.176], [10.203, 8.667, 0.076], [3.076, 8.737, 7.235], [10.559, 2.16, 7.636], [7.656, 6.439, 3.271], [9.579, 1.342, 5.076], [5.9, 3.998, 10.13], [5.65, 4.419, 4.684], [5.658, 1.688, 6.88], [5.892, 4.845, 7.443], [7.097, 1.414, 9.072], [1.652, 7.925, 1.766], [6.683, 9.861, 4.187], [6.089, 6.01, 0.931], [9.373, 0.488, 2.597], [7.323, 9.692, 9.694], [1.67, 6.239, 6.832], [7.091, 6.396, 9.459], [9.267, 7.372, 8.019], [0.561, 9.877, 7.52], [4.214, 7.843, 0.269], [3.68, 0.387, 4.565], [1.285, 7.455, 9.215], [3.291, 5.594, 9.416], [5.036, 7.649, 3.066], [0.793, 2.516, 3.173], [3.674, 1.908, 0.658], [7.875, 2.976, 6.538], [8.392, 4.108, 8.97], [8.965, 3.404, 3.565], [6.629, 7.526, 6.501], [2.939, 8.663, 4.543], [6.805, 3.815, 2.001], [7.154, 8.625, 1.467], [3.473, 4.866, 1.125], [4.133, 6.636, 5.992], [3.513, 3.752, 5.991], [4.65, 10.422, 9.561], [8.966, 3.298, 0.625], [10.553, 5.689, 2.869], [3.679, 2.833, 3.217], [0.945, 4.427, 8.822], [7.02, 0.587, 0.913]], "Sn": [[7.679, 4.832, 0.015], [10.769, 7.003, 1.223], [2.202, 4.087, 10.55], [4.7, 9.522, 3.955], [5.093, 6.277, 9.986], [6.66, 3.138, 8.197], [7.417, 4.589, 3.921]]}}, "structure_relaxed_by_dft": {"cubic_cell_side_angstrom": 10.828, "positions_angstrom": {"Al": [[1.791, 5.924, 8.536], [4.747, 5.018, 6.051], [2.431, 6.985, 5.374], [6.499, 7.142, 2.192], [4.8, 7.953, 6.922], [7.881, 0.432, 10.218], [10.765, 0.961, 3.625], [7.246, 8.975, 5.761]], "In": [[1.094, 9.008, 3.473], [10.084, 2.848, 9.528], [10.028, 0.243, 6.788], [0.211, 10.535, 0.331], [4.658, 2.241, 4.988], [7.756, 6.014, 7.415], [9.664, 6.835, 4.341], [2.099, 3.999, 4.081], [8.395, 9.476, 2.92], [10.568, 3.813, 1.856], [7.411, 1.162, 5.452], [0.271, 7.85, 7.314], [3.374, 6.783, 2.075], [2.907, 1.019, 2.363], [7.859, 1.95, 2.201], [4.898, 3.409, 1.383], [5.558, 9.724, 0.515], [3.14, 1.069, 9.522], [2.973, 8.674, 9.401], [6.013, 10.644, 8.001], [9.718, 3.362, 5.82], [8.481, 7.957, 9.935], [2.347, 10.339, 6.175], [1.885, 3.048, 7.327]], "O": [[9.587, 0.751, 10.109], [0.839, 3.755, 5.667], [8.702, 5.317, 5.557], [0.667, 7.667, 5.142], [0.797, 5.235, 0.564], [0.748, 10.687, 4.798], [2.628, 1.104, 7.408], [8.785, 8.638, 4.966], [7.873, 10.412, 6.783], [5.375, 9.538, 6.222], [10.059, 8.265, 2.705], [2.02, 10.345, 10.256], [2.601, 5.952, 3.889], [1.068, 0.014, 2.261], [6.44, 1.86, 3.832], [4.335, 10.272, 2.13], [4.87, 7.738, 8.649], [8.972, 6.28, 0.446], [3.19, 3.046, 9.066], [0.828, 2.576, 0.163], [10.164, 8.661, 0.103], [3.065, 8.717, 7.222], [10.505, 2.157, 7.591], [7.668, 6.403, 3.255], [9.531, 1.302, 5.049], [5.875, 3.981, 10.104], [5.627, 4.421, 4.662], [5.609, 1.666, 6.855], [5.848, 4.841, 7.43], [7.067, 1.423, 9.037], [1.671, 7.887, 1.749], [6.709, 9.868, 4.177], [6.04, 5.984, 0.956], [9.363, 0.48, 2.547], [7.28, 9.67, 9.653], [1.69, 6.205, 6.842], [7.061, 6.397, 9.463], [9.238, 7.353, 8.031], [0.56, 9.847, 7.508], [4.212, 7.846, 0.287], [3.657, 0.402, 4.555], [1.258, 7.435, 9.22], [3.266, 5.583, 9.432], [5.063, 7.661, 3.077], [0.798, 2.493, 3.147], [3.63, 1.952, 0.634], [7.801, 2.961, 6.467], [8.353, 4.12, 8.901], [8.955, 3.376, 3.541], [6.622, 7.493, 6.498], [2.945, 8.641, 4.525], [6.811, 3.814, 1.988], [7.164, 8.587, 1.437], [3.446, 4.848, 1.164], [4.129, 6.627, 5.972], [3.487, 3.753, 5.962], [4.616, 10.409, 9.527], [8.944, 3.273, 0.585], [10.59, 5.645, 2.88], [3.661, 2.842, 3.198], [0.922, 4.39, 8.812], [6.993, 0.588, 0.897]], "Sn": [[7.65, 4.811, 0.016], [10.764, 6.969, 1.206], [2.22, 4.027, 10.546], [4.706, 9.525, 3.967], [5.068, 6.271, 9.97], [6.615, 3.127, 8.153], [7.408, 4.56, 3.929]]}}, "run_times": ["r²SCAN response to a field in our DFT code, 4 runs (101 atoms): 25 to 35 s each on one H100."]}